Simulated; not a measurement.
{"formula": "Li2CeP2", "space_group": "P-3m1", "property": "spin–orbit splittings at the band edges", "method": {"name": "r²SCAN with spin–orbit coupling", "program": "dft", "known_error": "In our tests on 11 semiconductors with no atom heavier than tellurium, r²SCAN's split-off energies were typically 5% under the measured ones (in Carrier and Wei, arXiv:cond-mat/0403409), while its gaps are usually too narrow, and its spin splittings have had only one test against measurement (Sakano et al., arXiv:1205.3005)."}, "notes": ["The bands, and so the gap, were made self-consistent with spin–orbit coupling, with no atom moved.", "The crystal has an inversion, which with time reversal keeps every level twofold, so no band's spins are split.", "The remaining notes are on the crystal's structure and ground state.", "r²SCAN leaves the 4f electron of trivalent Ce at the Fermi level, which can make an insulator a metal. A partly filled 4f shell has several states in r²SCAN, and a calculation can end in one that is up to 0.1 eV per atom above the lowest."], "caution": "The crystal's structure or ground state is in some doubt; see the notes after the results.", "values": {"r²SCAN_gap_without_the_coupling_eV": 0.92, "r²SCAN_gap_with_the_coupling_eV": 0.85, "valence_top_at": "Γ", "conduction_bottom_at": "A", "valence_spin_splitting_meV": 0, "valence_spin_splitting_coefficient_α_eV_Å": 0, "conduction_spin_splitting_meV": 0, "conduction_spin_splitting_coefficient_α_eV_Å": 0}, "structure": {"cell": {"a": 4.152, "c": 6.656}, "sites": [["Li", "2d", "1/3", "2/3", 0.3787], ["Ce", "1a", 0, 0, 0], ["P", "2d", "1/3", "2/3", 0.7687]], "relaxed_in": "r²SCAN", "starting_structure": "a calculated one from the Materials Project"}, "ground_state": {"method": "r²SCAN", "program": "dft", "energy_above_hull_meV_per_atom": 10, "magnetic_order": "none"}, "notes_on_the_results": {"notes": ["Without the coupling, the valence edge at Γ has three levels within 162 meV. With it, the second pair of levels there lies 29 meV lower than the first, and the third 178 meV lower. The closest fit to one threefold level has a split-off energy of 46 meV. That doesn't count as a value, since unrelated levels can fit so small an energy by chance.", "Without the coupling, the conduction edge isn't a threefold level that lies clear of the other bands, so it gets no split-off energy.", "The remaining notes are on the crystal's structure and ground state.", "At its size, the gap in r²SCAN is typically 20 to 40% too narrow, by our tests, and can be under half the real one.", "Its Ce comes out tetravalent, with no moment, which is doubtful in a compound without N, O, F or Cl: in our tests Ce was trivalent in all 30 such compounds that had a gap and a measured structure, though most of their formulas ask for that. So the real crystal, if it exists, may have moments on Ce, and then a narrower gap or none, whatever the method's usual error."]}, "run_times": {"this_property": ["r²SCAN+SOC single point with band energies (5 atoms, 196 k-points, with a search for the band edges over many further k-points): 16 s on 16 vCPUs (AMD EPYC)."]}}